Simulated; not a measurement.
{"formula": "V6Ru5Pt", "space_group": "Cmmm", "property": "magnetic ground state among collinear orders", "method": {"name": "r²SCAN", "program": "dft", "known_error": "On metals of V to Ni other than oxides and halides in our tests, it told rightly whether a magnet has a net moment or is an antiferromagnet in 82 of 96, made strong magnets' net moments 14% too large on average, and gave moments to 13 of 22 that have no magnetic order. Its competing phases and elements may have used any of our builds. Put on one zero, their energies agreed within 0.13 meV per atom in nine of ten, but about one magnetic run in fifty ended in another state."}, "notes": ["The moments are spins alone, and a site's is that within a sphere whose radius is about 0.4 of its atom's shortest bond.", "A label such as V1 counts that element's sites, in the structure's order.", "The values with spin–orbit coupling rest on a further run, with no atom moved and the spins started along c. All the others leave it out.", "The polarisation is averaged over about 0.1 eV.", "Moments that are too large can reverse the polarisation's sign, as they do in iron.", "In our tests r²SCAN made most magnetic metals' net moments too large, a few by over half. A weak moment can be several times too large, and even a large one may not be real."], "caution": "Some of these results are doubtful; see the notes after them.", "structure": {"cell": {"a": 4.246, "b": 12.745, "c": 6.078}, "sites": [["V", "4k", 0, 0, 0.2425], ["V", "8n", 0, 0.3308, 0.2477], ["Ru", "2b", 0.5, 0, 0], ["Ru", "4i", 0, 0.1678, 0], ["Ru", "4j", 0, 0.1652, 0.5], ["Pt", "2c", 0.5, 0, 0.5]], "relaxed_in": "r²SCAN", "starting_structure": "a calculated one from the Alexandria database"}, "values": {"magnetic_order": "ferromagnetic", "kind_of_order_is_decided_in_this_method": true, "net_moment_μB_per_formula_unit": 6.86, "magnetisation_T": 0.49, "site_moments_μB": {"V1": 1.25, "V2": 1.13, "Ru1": -0.21, "Ru2": -0.22, "Ru3": -0.28, "Pt": 0.29}, "spin_polarisation_at_fermi_level_percent": 65, "with_spin_orbit": {"sizes_of_spin_moments_μB": {"V": {"from": 1.17, "to": 1.28}, "Ru": 0.25, "Pt": 0.28}, "net_spin_moment_μB_per_formula_unit": 7.1}, "without_it_on_the_same_k_points": {"sizes_of_spin_moments_μB": {"V": {"from": 1.18, "to": 1.29}, "Ru": 0.25, "Pt": 0.29}, "net_spin_moment_μB_per_formula_unit": 7.17}, "list_of_orders": [{"order": "parallel spins", "energy_meV_per_magnetic_atom": 0}, {"order": "spins opposed in none of the V1–V1 pairs at 2.95 Å, all of the V2–V2 pairs at 2.96 Å and all of the V1–V2 pairs at 4.22 Å", "energy_meV_per_magnetic_atom": 36}, {"order": "spins opposed in all of the V1–V1 pairs at 2.95 Å, none of the V2–V2 pairs at 2.96 Å and none of the V1–V2 pairs at 4.22 Å", "energy_meV_per_magnetic_atom": 51}]}, "ground_state": {"method": "r²SCAN", "program": "dft", "energy_above_hull_meV_per_atom": 86}, "notes_on_the_results": {"notes": ["By their coarse meshes of k-points, the list's energies can be several meV off.", "The opposed moments on Ru are too small to count in the order's name, and over 0.5 μB they would make it ferrimagnetic.", "This is the lowest state found from 31 collinear starts. The list's distances and energies, per V, are from rougher runs with fewer k-points, on the structure relaxed from parallel spins. With the two compared states relaxed and with the full k-points, the best other state of this shape (spins opposed in all of the V1–V1 pairs at 2.95 Å, half of V2–V2 at 2.96 Å and none of V1–V2 at 4.22 Å) lies 34 meV per V higher. One opposed order ends in a cell of another shape, which differs from this one by a strain of up to 9%, and lies 27 meV per V above this state. That isn't a coupling of the spins. The list leaves out further states, from +61 up.", "The best other state has relaxed into a structure that differs from the ground state's by a strain of up to 7.5% and shifts of up to 0.06 Å. A start with parallel spins that is relaxed from there reaches no clearly lower form."]}}